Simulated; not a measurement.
{"film": "Ni2Al3", "face": "Ni₂Al₃(10-11)", "precursor": "Ni(dmap)2", "co_reactants": ["Al(CH3)2Cl", "H2"], "abbreviations": {"Hdmap": "1-dimethylamino-2-propanol, C5H13NO", "dmap": "1-dimethylamino-2-propoxide, C5H12NO"}, "about": "A calculated cycle of thermal atomic layer deposition (ALD), in growth on one face of the film itself, so it says nothing of nucleation on another material. Its values are calculated, and use a measurement only where they say so. The precursor and the process may never have been tried, and volatility wasn't calculated. * marks an adsorbed species, (g) a gas and (s) a solid. Formulas show which atoms are joined, and no multiple bonds.", "caveat": "In rev-vdW-DF2's tests of this slab with Cl, CO and an adatom, a finer k-mesh than the energies' moved an energy of adsorption by up to 0.01 eV (0.9%), a wider cell (where the site was the same) by 0.01 eV (0.9%), and more held layers by 0.04 eV (2.9%), where the percentages are of those energies' mean size.", "series": ["Thermal ALD on Ni₂Al₃(10-11) with Al(CH3)2Cl and then H2, in which the metal's precursor changes", "Thermal ALD on Ni₂Al₃(10-11) from Ni(dmap)2, in which the co-reactant changes", "Thermal ALD from Ni(dmap)2 and Al(CH3)2Cl and then H2, in which the film or its face changes"], "conditions": "Ni(dmap)2 at 10 Pa for 2 s, then Al(CH3)2Cl at 100 Pa for 10 s, then H2 at 100 Pa for 10 s, each followed by 5 s in vacuum. Single Al(CH3)2Cl units are in equilibrium with larger molecules, which are taken to land as such units with no barrier.", "method": {"slab": "The slab was cut from the crystal at rev-vdW-DF2's lattice (a = 4.023, c = 4.895 Å), and is 8.5 Å thick, with its lowest 56% of atoms held and Al outermost. In rev-vdW-DF2 it had the lowest surface energy of 27 endings of 9 low-index faces that aren't polar, each in its smallest cell, at chemical potentials midway between those of the film's equilibria with its two neighbouring solids.", "dft": "Plane-wave PAW DFT in our DFT code. Each adsorbed fragment and each step was calculated alone on a slab about 11 to 14 Å wide. Learned potentials proposed poses and paths, and rev-vdW-DF2 gave the structures and the adsorbates' harmonic vibrations. r²SCAN+rVV10, optB88-vdW and RPBE are single points on those. optB88-vdW is close kin to rev-vdW-DF2, so their agreement shows little. RPBE has no dispersion, and can leave a molecule unbound on those structures, which acts as a false barrier to its landing, so its kinetics means little for bulky precursors.", "network": "The steps were listed by rule: the loss of each ligand, the scissions of small fragments, chosen transfers of H and of ligands, and the ways to volatile products. A step outside that list may be faster. A metal complex or silane that any of our cycles doses is taken only in the pose in which it lands, even where a step makes it on the face. Some have a form that is lower by 0.2 to about 2 eV, so such a step can be far too slow. A larger ligand breaks down only by the one or two routes that a rough search with the learned potential PET-MAD found easiest, and takes H in one order. That choice matters: for one Ru precursor, adding other cycles' carbon fragments cut the growth 7 to 600 times, and the precursor's own deposition thousands of times. The co-reactant by itself runs on all this cycle's steps, which depend on the precursor's ligands, so its own deposit, and whether growth counts as self-limited, can differ greatly between cycles on one face.", "rates": "Harmonic transition-state theory, on the adsorbates' own modes less a saddle's lowest, with those under 50 cm⁻¹ raised to that, and ideal gases with their full entropy. There's no tunnelling, and equivalent paths count once. Diffusion and a molecule's landing in its adsorbed state are assumed to have no barrier. An atom joins or leaves a solid, with no barrier, as a bare adatom. On a flat face a lone one usually lies well above the solid, so the last ligand may leave more easily at a real step or island. A metal atom can also do so with one of the face's O, as at a kink, and in a further run with one halogen. Either can give etching, which may or may not be real. Where DFT's layers of a compound film's own elements, or of Al or Zn, gather into islands, atoms also pass straight between those and the solids, which can speed etching as well as growth, though a step's values are a lone adatom's. Other atoms first have to leave theirs.", "simulation": "Our own mean-field rate equations, with 15 sites a nm² and nothing fitted to measurements, ran from the clean face for up to 100 cycles. Residues can go on building up for thousands, so even a growth that isn't marked as still changing may later fall, or stop. By-products never return, one with a metal, Si or B but no C or H leaves no faster than its vapour pressure in that functional allows (where it isn't also a reactant, and the calculated solids and 100 Pa of O2 can make it up; RPBE's is often many powers of ten above the others', and can give false etching), and the face keeps its structure. In a cycle, residues stay on top and block the face, and a solid that their chemical potentials favour is only noted. The precursor was also run by itself, on the steps that all its cycles on this face share, and once more with its metal's carbides, nitrides, oxides and phosphides free to grow and one atomic layer of the film within reach. Any carbon of its own can also become graphite, with no barrier, in a third such run, and in no other. In those three its own O, and its N except on a nitride, are crowded as its other fragments are. No other solid has a surface of its own, so the model can miss the growth of an oxide that ends a real window. The cycles ended sooner only where they repeated exactly, or were very slow to integrate. Any others are marked as still changing if their deposit varied by over 5% plus 0.005 atoms a nm² in the last 30, unless they swing. A swing's mean can depend on the time steps. The metal and each calculated compound of the film's two elements can grow, with no barrier to nucleation or to mixing, though a bare metal atom reaches a compound only through its pure solid, and one atomic layer of the earlier film can react in each cycle, or in the whole of a reactant's run by itself. Many windows rest on that depth. Bare foreign adatoms that are under 1e-20 a site name no solid, unless the face also holds islands of them, or bare carbon chains.", "crowding": "A fragment's binding weakens as in DFT's layers of it, or of one with the same two or more atoms other than H, and steeply beyond the densest, which a small cell can make too sharp for a large ligand. Any other, and NH3, is raised by the layer's spreading pressure times its van der Waals footprint, and if it's volatile by at most its binding. Any attraction in DFT's layers is left out, unless single atoms gather into islands. A gas with a calculated vapour pressure counts as volatile above 1e-4 Pa, a sharp switch that can itself start or stop the growth. Only this cycle's own layers lend their curves, so another cycle on this face may crowd the same fragment differently. A molecule that may lie on top of the layer takes almost no room, so one that evaporates slowly can pile up past a layer. A metal complex's saddle is raised as its reactants are, and any other by the mean of its two sides. There are no hydrogen bonds between unlike species, so NH3 and H2O are hindered too much. In 5678 of our rev-vdW-DF2 calculations of a fragment or a saddle in a layer of another, made after this rule was chosen, the mean rise was 0.52 eV, and 0.80 eV by this rule, whose mean error was 0.50 eV (77% of the rises' mean size). 40% of those layers were of O, CO, Cl or F, and 75% on pure metals. A full layer can jam, since a step's products need their whole size in it, which can give a false lack of growth. Growth can be very sensitive to those sizes: making one residue 7% smaller cut one cycle's a hundredfold, and giving fragments that differ only in H their own sizes, in place of one, moved some onsets by over 200 K, in several functionals alike. The model also assumes that H crowds only H, that bare metal atoms crowd only each other, that a co-reactant's own O, N, halogen, Si, B, Al or Zn species crowd only each other (but for O beside a halide or oxide precursor), and that all the rest crowd each other. In DFT's layers those groups do crowd each other. The assumption stands in for a real layer's defects and for reactions on top of it, so the groups' amounts can add up to more than a real face holds. One further run has a single group. Where a layer was calculated in two cells, and its lone fragment binds more strongly in the wider one than in the narrower, that gain is left out, as is any smaller repulsion."}, "checks_against_measurements": ["This model missed our pass mark against published processes (70% of each outcome right, and temperatures within 50 K, better than guessing their median and 75% in order). So did an earlier version, whose cases guided its changes. It ran at its own doses, on flat faces, and is fitted to no case, but wasn't built blind to any. Growth counted, self-limited or not, at any temperature that the paper tried, unless one foreign solid stayed favoured. The figures are rev-vdW-DF2's. Its new cases are too few for a pass. Of 6 processes that grew the metal, it grew it in 3, but all of those are just old cases with one more dose. In 6 that grew an oxide or a nitride, it grew no metal, but nothing else either. For 7 precursors, its temperatures of decomposition were a mean 219 K from the published ones (42% of the absolute temperature; +162 K with its sign), or 120 K (23%; +40 K) if their carbon can become graphite, against 85 K for guessing their median. Many of the published ones are only upper bounds, and one is disputed. On the old cases, which are no test of the changes, it grew the metal in 19 of the 24 that did (RPBE in 4, and rev-vdW-DF2 in 2 if every adsorbate crowds every other), and wrongly in 3 of the 11 that didn't. It was off by 78 K (16%; +58 K) in 18 lowest reported temperatures of growth, against 47 K for guessing, and by 267 K (50%; +255 K) in 8 of decomposition, or 126 K (24%; +37 K) with graphite, against 86 K. Temperatures outside 50 to 650 °C count as those ends, and without graphite 9 of the 15 precursors didn't decompose below 650 °C. Most of the processes that grew the metal burn the ligands of Ru, Rh or Ir, and none confirms the model's growth from a chloride, or of a silicide or an aluminide.", "The model also missed our pass mark on published processes for Co, Cu, Ni, Pt, W and four nitrides, with no silicide or aluminide among them. They were listed beforehand, but the model was then changed after runs on closely related cycles, and a few weren't calculated. In rev-vdW-DF2 it grew the metal in 13 of 15 that did (7 if every adsorbate crowds every other, and 4 in RPBE), though two of those were only a Cu precursor's own decomposition. The count stayed at 13 until more of nitrogen's steps were added, which made it 14, but that came after these results had been seen, so the gain is no test. It grew the metal in just 2 of 12 more that had been set aside as poorer tests. It grew a conducting nitride in 2 of 10 that did, and only from 450 °C. Of 28 that gave an oxide, another nitride or nothing, it wrongly grew the conductor in 11 (4 with that crowding), and nothing in 14. With O₂ or O₃ as the only co-reactant, all 12 processes of Co, Cu, Ni and W really gave oxides, but it gave the metal in 7. It was off by a mean 122 K (23% of the absolute temperature; +89 K with its sign) in 11 lowest reported temperatures of growth, most of all on the nitrides, against 79 K for guessing their median. In 11 temperatures of decomposition, many only bounds and none on Cu or Ni, it was off by 264 K (51%; +264 K), or 135 K (26%; +84 K) with graphite, against 66 K. Those figures count as 650 °C the 2 that didn't grow below that, and the 7 that didn't decompose (1 with graphite).", "Every one was too far uphill in every method, so the methods' spread doesn't show this error. VASP repeated three of them in all but RPBE, and was a further 0.05 to 0.36 eV uphill (2% to 13% of the error). In rev-vdW-DF2, 93 differences between them of over 0.3 eV (5.1 on average) were 15% off, and 95% had the right sign. So rev-vdW-DF2 missed our pass mark (0.5 eV and 15%). For 3 that burn two precursors' ligands, the mean absolute error was 5.53 eV (8.9% of the mean size) in rev-vdW-DF2, 4.46 (7.1%) in r²SCAN+rVV10, 5.67 (9.1%) in optB88-vdW and 4.88 (7.8%) in RPBE. So rev-vdW-DF2 missed our pass mark (the same).", "Against 15 barriers of small molecules on Ru, Rh, Ir and NiAl, derived from measurements (three are those of functionals that match molecular beams, one of them RPBE), the mean absolute error was 0.41 eV (46% of the mean size) in rev-vdW-DF2, 0.50 (55%) in r²SCAN+rVV10, 0.35 (39%) in optB88-vdW and 0.16 (18%) in RPBE. On average rev-vdW-DF2 put the 7 from the gas 0.56 eV (77%) too low, the 5 splittings on the surface 0.29 eV (31%) too low and the 3 recombinations 0.28 eV (22%) too high. In rev-vdW-DF2, 29 differences between them of over 0.2 eV (0.87 on average) were 58% off, and 86% had the right sign. So rev-vdW-DF2 missed our pass mark (0.2 eV and 25%, with differences under 50% off and 85% right in sign). RPBE met it. Trends between faces are barely tested. No measured case had a halogen, a precursor or a large ligand, or was on Mo or a silicide.", "Against 9 binding energies of H, O and small molecules on Ru, Rh and Ir, derived from measurements, the mean absolute error was 0.33 eV (29% of the mean size) in rev-vdW-DF2, 0.49 (43%) in r²SCAN+rVV10, 0.33 (29%) in optB88-vdW and 0.29 (25%) in RPBE. In rev-vdW-DF2, all of them were too strong. RPBE's error is mostly that of NH₃ and two alkanes, which it binds too weakly or not at all. In rev-vdW-DF2, 7 differences between them of over 0.2 eV (0.61 on average) were 25% off, and 100% had the right sign. So rev-vdW-DF2 missed our pass mark (0.2 eV and 25%, with differences under 50% off and 85% right in sign). Trends between faces are barely tested. No measured case had a halogen, a precursor or a large ligand, or was on Mo or a compound."], "this_network": {"fragments": 108, "steps": {"with a saddle": 169, "with no saddle on their lowest proposed path": 1, "with an estimated top": 1, "dropped, since a fragment of theirs falls apart by itself": 1}, "layers": 22}, "how_steps_are_given": "Each functional's list is the reaction energy and the barrier (electronic, in eV), and log10 of the rate constant per second at 200, 300 and 400 °C. All are for the bare face, and count from reactants that lie apart, so crowding changes them. A rate is the constant times each reactant's coverage, and a landing's is for one site at its dose's pressure. The bonds and the prefactor are rev-vdW-DF2's, and the prefactor goes with the electronic barrier at 300 °C. The lists of fastest steps rank only scissions, chosen transfers and desorption, and not additions or most other reverse steps, which may be faster.", "cycle": {"simulation": "rev-vdW-DF2's at 250 °C", "outcome": "self-limited growth, off the film's composition, with solid C favoured; a dose converts or removes nearly all of the main solid within reach, so the amounts may depend on that assumed depth", "its last cycle's balance for each Ni atom, to two figures, without traces but with side reactions, which an endless supply of gas can make huge": "Ni(dmap)2(g) + 7.9 [Al(CH3)2Cl]2(g) + 160 Al(CH3)2Cl(g) → 0.99 NiAl(s) + 0.5 Al(dmap)(CH3)2(g) + 1.3 Al(dmap)Cl2(g) + 84 Al(CH3)3(g) + 85 Al(CH3)Cl2(g) + 0.22 CH3N(CH3)CH2C(CH3)O(g) + 0.12 H2(g) + 4.8 CH3(g)", "route": "One closed route along that cycle's net flows, for one unit of NiAl. Others run beside it, so its net reaction needn't be the balance. On balance this route takes up no H2.", "net": {"reaction": "Ni(dmap)2(g) + 3/2 [Al(CH3)2Cl]2(g) → NiAl(s) + 1/2 Al(dmap)(CH3)2(g) + 3/2 Al(dmap)Cl2(g) + 5 CH3(g)", "electronic energy, and free energy at 200, 300 and 400 °C with each gas at 1 bar, in eV": {"rev-vdW-DF2": [5.51, 1.9, 1.25, 0.61], "r²SCAN+rVV10": [4.71, 1.1, 0.45, -0.19], "optB88-vdW": [5.55, 1.94, 1.29, 0.65], "RPBE": [4.72, 1.11, 0.46, -0.18]}, "agreement": "The functionals agree on the sign at 300 °C, where they differ by up to 0.84 eV, or 97% of its mean size.", "by_other_methods": {"about": "Enthalpy at 298 K, partly from measurement. The gases and the solid's free atoms are in each method, in Gaussians, with rev-vdW-DF2's vibrations. The atoms condense by their elements' measured enthalpies of sublimation (CRC Handbook, 2000), and a compound forms from its elements in rev-vdW-DF2. It has no spin–orbit coupling, whose lowering of a heavy atom would put deposition further downhill. No rate or simulation uses it. Against the tabulated enthalpies of 12 reductions of gaseous halides and oxides by H₂, the mean absolute error was 0.46 eV (20% of the mean size) in ωB97M-V, 0.55 (23%) in ωB97M(2) and 0.35 (15%) in CCSD(T). So ωB97M-V missed our pass mark (0.5 eV and 15%). On the 26 reactions by which the slabs' methods were checked, the mean absolute error was 0.72 eV (21% of the mean size) in ωB97M-V, 0.85 (25%) in ωB97M(2) and 0.32 (9.4%) in CCSD(T). On the 3 that burn ligands, the mean absolute error was 1.68 eV (2.7% of the mean size) in ωB97M-V, 1.68 (2.7%) in ωB97M(2) and 0.32 (2.1%) in CCSD(T) (on the 1 that gave a value). No scored case had Rh or Ir. The double hybrid ωB97M(2) can break down on Ni and Co complexes: it gives 4.0 eV for Ni(CO)4 → Ni + 4 CO, over twice CCSD(T)'s 1.9. No scored case had Co.", "enthalpy_at_25_°C_eV": {"CCSD(T)": 5.24, "ωB97M-V": 4.99, "ωB97M(2)": 5.87}}}, "doses": [{"dose": "Ni(dmap)2", "sum": "5 NiAl(s) + Ni(dmap)2(g) + 3 Cl* → Ni5Al3(s) + 3/2 Al(dmap)Cl2(g) + 1/2 Al(dmap)* + Ni*", "steps": [{"step": "Ni(dmap)2(g) → Ni(dmap)2*", "rev-vdW-DF2": [-5.39, 0.0, 3.7, 3.7, 3.6], "r²SCAN+rVV10": [-5.49, 0.0, 3.7, 3.7, 3.6], "optB88-vdW": [-5.6, 0.0, 3.7, 3.7, 3.6], "RPBE": [-3.44, 0.0, 3.7, 3.7, 3.6]}, {"step": "Ni(dmap)2* → Ni(dmap)* + dmap*", "rev-vdW-DF2": [-0.92, 0.33, 9.7, 10.3, 10.7], "r²SCAN+rVV10": [-0.83, 0.47, 8.2, 9.1, 9.7], "optB88-vdW": [-0.9, 0.3, 10.0, 10.6, 11.0], "RPBE": [-1.13, 0.45, 8.4, 9.3, 9.8], "log10_prefactor": 13.2}, {"step": "Ni(dmap)* → Ni* + dmap*", "rev-vdW-DF2": [0.2, 0.8, 4.0, 5.5, 6.5], "r²SCAN+rVV10": [0.34, 0.9, 3.0, 4.6, 5.8], "optB88-vdW": [0.18, 0.79, 4.1, 5.5, 6.6], "RPBE": [0.25, 0.94, 2.4, 4.2, 5.4], "log10_prefactor": 12.5}, {"step": "5/2 NiAl(s) → 1/2 Ni5Al3(s) + Al*", "times": "2", "reaction_energy_eV": {"rev-vdW-DF2": 0.93, "r²SCAN+rVV10": 1.14, "optB88-vdW": 0.83, "RPBE": 0.9}}, {"step": "Al* + dmap* → Al(dmap)*", "times": "2", "note": "Its top is the highest of several saddles.", "rev-vdW-DF2": [0.38, 1.12, 1.8, 3.8, 5.3], "r²SCAN+rVV10": [0.38, 1.22, 0.7, 3.0, 4.5], "optB88-vdW": [0.39, 1.09, 2.1, 4.1, 5.5], "RPBE": [0.24, 0.97, 3.4, 5.1, 6.4], "log10_prefactor": 13.6}, {"step": "Al(dmap)* + Cl* → Al(dmap)Cl*", "times": "3/2", "rev-vdW-DF2": [-0.02, 0.37, 8.0, 8.7, 9.2], "r²SCAN+rVV10": [-0.05, 0.33, 8.4, 9.1, 9.5], "optB88-vdW": [-0.08, 0.37, 8.0, 8.7, 9.2], "RPBE": [0.07, 0.52, 6.3, 7.3, 8.0], "log10_prefactor": 11.9}, {"step": "Al(dmap)Cl* + Cl* → Al(dmap)Cl2*", "times": "3/2", "rev-vdW-DF2": [0.39, 0.44, 7.6, 8.4, 9.0], "r²SCAN+rVV10": [0.35, 0.42, 7.8, 8.6, 9.1], "optB88-vdW": [0.4, 0.48, 7.2, 8.1, 8.7], "RPBE": [0.52, 0.6, 5.9, 7.0, 7.8], "log10_prefactor": 12.3}, {"step": "Al(dmap)Cl2* → Al(dmap)Cl2(g)", "times": "3/2", "rev-vdW-DF2": [2.1, 2.1, -3.5, 0.2, 2.8], "r²SCAN+rVV10": [2.2, 2.2, -4.6, -0.7, 2.0], "optB88-vdW": [2.2, 2.2, -4.6, -0.7, 2.0], "RPBE": [0.72, 0.72, 11.2, 12.3, 13.1], "log10_prefactor": 18.6}]}, {"dose": "Al(CH3)2Cl", "sum": "Ni5Al3(s) + 1/2 Al(dmap)* + 3/2 [Al(CH3)2Cl]2(g) + Ni* → 6 NiAl(s) + 1/2 Al(dmap)(CH3)2(g) + 5 CH3(g) + 3 Cl*", "steps": [{"step": "[Al(CH3)2Cl]2(g) → 2 Al(CH3)2Cl*", "times": "3/2", "rev-vdW-DF2": [-2.13, 0.0, 4.4, 2.6, 1.0], "r²SCAN+rVV10": [-2.23, 0.0, 4.7, 3.8, 2.2], "optB88-vdW": [-2.18, 0.0, 4.5, 3.0, 1.4], "RPBE": [-0.93, 0.0, 1.1, -0.5, -1.6]}, {"step": "Al(CH3)2Cl* → Al(CH3)2* + Cl*", "times": "3", "rev-vdW-DF2": [-0.07, 0.26, 10.1, 10.5, 10.9], "r²SCAN+rVV10": [-0.16, 0.26, 10.1, 10.5, 10.9], "optB88-vdW": [-0.02, 0.28, 9.8, 10.3, 10.7], "RPBE": [-0.14, 0.25, 10.1, 10.6, 10.9], "log10_prefactor": 12.8}, {"step": "Al(CH3)2* → Al(CH3)* + CH3*", "times": "3", "rev-vdW-DF2": [-0.64, 0.01, 12.8, 12.8, 12.8], "r²SCAN+rVV10": [-0.61, 0.06, 12.3, 12.4, 12.5], "optB88-vdW": [-0.7, 0.0, 12.9, 12.9, 12.9], "RPBE": [-0.75, 0.0, 12.8, 12.8, 12.9], "log10_prefactor": 12.9}, {"step": "Al(CH3)* → Al* + CH3*", "times": "3", "rev-vdW-DF2": [-0.22, 0.72, 4.6, 5.9, 6.8], "r²SCAN+rVV10": [-0.18, 0.81, 3.6, 5.1, 6.1], "optB88-vdW": [-0.22, 0.76, 4.2, 5.5, 6.5], "RPBE": [-0.11, 0.93, 2.4, 4.0, 5.2], "log10_prefactor": 12.2}, {"step": "Al(dmap)* + CH3* → Al(dmap)(CH3)*", "times": "1/2", "rev-vdW-DF2": [0.04, 0.76, 3.8, 5.2, 6.2], "r²SCAN+rVV10": [0.02, 0.69, 4.5, 5.8, 6.7], "optB88-vdW": [0.01, 0.81, 3.3, 4.8, 5.8], "RPBE": [0.12, 1.0, 1.2, 3.0, 4.3], "log10_prefactor": 11.8}, {"step": "Al(dmap)(CH3)* + CH3* → Al(dmap)(CH3)2*", "times": "1/2", "rev-vdW-DF2": [0.5, 1.07, 0.1, 2.1, 3.5], "r²SCAN+rVV10": [0.49, 1.06, 0.2, 2.2, 3.6], "optB88-vdW": [0.54, 1.14, -0.7, 1.5, 3.0], "RPBE": [0.79, 1.32, -2.5, -0.1, 1.7], "log10_prefactor": 11.5}, {"step": "Al(dmap)(CH3)2* → Al(dmap)(CH3)2(g)", "times": "1/2", "rev-vdW-DF2": [1.83, 1.83, 0.1, 3.4, 5.6], "r²SCAN+rVV10": [1.95, 1.95, -1.2, 2.3, 4.7], "optB88-vdW": [1.92, 1.92, -0.9, 2.5, 4.9], "RPBE": [0.31, 0.31, 13.0, 13.1, 13.1], "log10_prefactor": 19.5}, {"step": "CH3* → CH3(g)", "times": "5", "rev-vdW-DF2": [2.63, 2.63, -11.2, -6.5, -3.3], "r²SCAN+rVV10": [2.53, 2.53, -10.2, -5.7, -2.6], "optB88-vdW": [2.64, 2.64, -11.3, -6.7, -3.4], "RPBE": [2.27, 2.27, -7.3, -3.3, -0.6], "log10_prefactor": 16.6}, {"step": "Ni* → Ni(s)", "reaction_energy_eV": {"rev-vdW-DF2": 0.06, "r²SCAN+rVV10": -0.2, "optB88-vdW": 0.13, "RPBE": 0.2}}, {"step": "1/2 Ni5Al3(s) + Al* → 5/2 NiAl(s)", "times": "2", "reaction_energy_eV": {"rev-vdW-DF2": -0.93, "r²SCAN+rVV10": -1.14, "optB88-vdW": -0.83, "RPBE": -0.9}}, {"step": "1/3 Ni(s) + Al* → 1/3 NiAl3(s)", "times": "3", "reaction_energy_eV": {"rev-vdW-DF2": -0.47, "r²SCAN+rVV10": -0.54, "optB88-vdW": -0.41, "RPBE": -0.43}}, {"step": "1/2 NiAl3(s) → 1/2 NiAl(s) + Al*", "times": "2", "reaction_energy_eV": {"rev-vdW-DF2": 0.09, "r²SCAN+rVV10": 0.14, "optB88-vdW": 0.04, "RPBE": 0.05}}]}]}, "competing_reactions": {"fastest_steps_of_each_reactant_and_ligand": {"Ni(dmap)2*": [{"step": "Ni(dmap)2* → Ni(dmap)* + dmap*", "values": "as above"}, {"step": "Ni(dmap)2* → Ni(CH3N(CH3)CH2C(CH3)O)(dmap)* + H*", "rev-vdW-DF2": [0.22, 1.42, 0.5, 2.9, 4.5], "r²SCAN+rVV10": [0.25, 1.42, 0.6, 2.9, 4.6], "optB88-vdW": [0.17, 1.41, 0.7, 3.0, 4.6], "RPBE": [0.52, 1.49, -0.2, 2.3, 4.0], "log10_prefactor": 15.4}, {"step": "Ni(dmap)2* + H* → Ni(dmap)* + Hdmap*", "rev-vdW-DF2": [0.8, 1.86, -5.8, -2.4, 0.0], "r²SCAN+rVV10": [0.94, 2.07, -8.0, -4.2, -1.6], "optB88-vdW": [0.95, 1.97, -6.9, -3.4, -0.8], "RPBE": [0.49, 1.87, -6.0, -2.6, -0.2], "log10_prefactor": 13.9}, {"step": "Ni(dmap)2* → Ni(dmap)2(g)", "rev-vdW-DF2": [5.39, 5.39, -37.8, -28.0, -21.1], "r²SCAN+rVV10": [5.49, 5.49, -38.9, -28.9, -21.8], "optB88-vdW": [5.6, 5.6, -40.1, -29.8, -22.6], "RPBE": [3.44, 3.44, -17.0, -10.8, -6.4], "log10_prefactor": 19.4}], "Al(CH3)2Cl*": [{"step": "Al(CH3)2Cl* → Al(CH3)Cl* + CH3*", "rev-vdW-DF2": [-0.25, 10.4, 10.8, 11.1], "r²SCAN+rVV10": [-0.2, 0.25, 10.3, 10.7, 11.0], "optB88-vdW": [-0.27, 10.5, 10.9, 11.2], "RPBE": [-0.36, 0.26, 10.1, 10.6, 10.9], "log10_prefactor": 12.9}, {"step": "Al(CH3)2Cl* → Al(CH3)2* + Cl*", "values": "as above"}, {"step": "Al(CH3)2Cl* → Al(CH3)2Cl(g)", "rev-vdW-DF2": [1.71, 1.71, 0.4, 3.4, 5.5], "r²SCAN+rVV10": [1.84, 1.84, -1.0, 2.3, 4.5], "optB88-vdW": [1.76, 1.76, -0.1, 3.0, 5.1], "RPBE": [0.93, 0.93, 8.6, 10.2, 11.3], "log10_prefactor": 18.4}], "H2*": [{"step": "H2* → H2(g)", "rev-vdW-DF2": [0.05, 0.05, 11.5, 11.4, 11.3], "r²SCAN+rVV10": [0.05, 0.05, 11.5, 11.4, 11.3], "optB88-vdW": [0.06, 0.06, 11.3, 11.3, 11.2], "RPBE": [-0.01, 0.0, 12.1, 11.9, 11.8], "log10_prefactor": 11.8}, {"step": "H2* → 2 H*", "rev-vdW-DF2": [-0.8, 0.24, 8.2, 8.4, 8.6], "r²SCAN+rVV10": [-0.92, 0.27, 7.9, 8.2, 8.4], "optB88-vdW": [-0.87, 0.26, 8.0, 8.3, 8.5], "RPBE": [-0.73, 0.32, 7.3, 7.7, 8.0], "log10_prefactor": 10.6}], "dmap*": [{"step": "dmap* → CH3CHCH2N(CH3)CH3* + O*", "rev-vdW-DF2": [-1.6, 1.25, 1.2, 3.4, 4.9], "r²SCAN+rVV10": [-1.72, 1.27, 1.0, 3.2, 4.8], "optB88-vdW": [-1.67, 1.22, 1.6, 3.7, 5.2], "RPBE": [-1.5, 1.42, -0.6, 1.9, 3.7], "log10_prefactor": 14.4}, {"step": "dmap* → CH3N(CH3)CH2C(CH3)O* + H*", "rev-vdW-DF2": [-0.05, -1.5, 1.1, 3.0], "r²SCAN+rVV10": [-0.04, 1.66, -2.4, 0.4, 2.3], "optB88-vdW": [-0.12, 1.59, -1.7, 1.0, 2.9], "RPBE": [0.05, 1.6, -1.8, 0.9, 2.8], "log10_prefactor": 15.0}], "CH3*": [{"step": "CH3* → CH2* + H*", "rev-vdW-DF2": [-0.02, 1.44, -1.7, 0.7, 2.4], "r²SCAN+rVV10": [0.0, 1.56, -2.9, -0.3, 1.5], "optB88-vdW": [-0.07, 1.49, -2.2, 0.3, 2.1], "RPBE": [0.02, 1.5, -2.4, 0.2, 1.9], "log10_prefactor": 13.4}, {"step": "CH3* → CH3(g)", "values": "as above"}]}, "the_precursor_alone": {"about": "One dose and purge of the precursor on the clean face at 400 °C, in rev-vdW-DF2's simulation.", "gases_given_off_less_taken_up_per_nm2": {"CH3N(CH3)CH2C(CH3)O(g)": 8100, "H2(g)": 4100, "Ni(dmap)2(g)": -4100, "CH3CHCHN(CH3)CH3(g)": 9.1, "CH3NCH2(g)": 2.1, "CH3CHCH2(g)": 1.9, "Hdmap(g)": 0.79}, "left_on_each_nm2": {"Ni*": 12, "O*": 11, "CH2CC*": 0.2, "CH3NCH*": 0.18, "CH*": 0.1, "CHCHCH*": 0.098}, "one_of_its_routes": "Ni(dmap)2(g) → Ni(s) + 2 CH3N(CH3)CH2C(CH3)O(g) + H2(g)", "steps": [{"step": "Ni(dmap)2(g) → Ni(dmap)2*", "values": "as above"}, {"step": "Ni(dmap)2* → Ni(dmap)* + dmap*", "values": "as above"}, {"step": "Ni(dmap)* → Ni(CH3N(CH3)CH2C(CH3)O)* + H*", "times": "2", "rev-vdW-DF2": [0.43, 1.5, -0.5, 1.9, 3.7], "r²SCAN+rVV10": [0.46, 1.49, -0.5, 1.9, 3.7], "optB88-vdW": [0.37, 1.47, -0.3, 2.1, 3.8], "RPBE": [0.55, 1.59, -1.5, 1.1, 3.0], "log10_prefactor": 15.1}, {"step": "Ni(CH3N(CH3)CH2C(CH3)O)* → Ni* + CH3N(CH3)CH2C(CH3)O*", "times": "2", "rev-vdW-DF2": [-0.29, 3.9, 5.3, 6.3], "r²SCAN+rVV10": [-0.16, 0.85, 3.1, 4.7, 5.8], "optB88-vdW": [-0.31, 0.81, 3.6, 5.0, 6.1], "RPBE": [-0.24, 0.99, 1.7, 3.5, 4.7], "log10_prefactor": 12.2}, {"step": "Ni* + dmap* → Ni(dmap)*", "rev-vdW-DF2": [-0.2, 0.61, 6.4, 7.5, 8.3], "r²SCAN+rVV10": [-0.34, 0.56, 6.9, 7.9, 8.6], "optB88-vdW": [-0.18, 0.62, 6.3, 7.4, 8.2], "RPBE": [-0.25, 0.69, 5.4, 6.7, 7.6], "log10_prefactor": 12.8}, {"step": "CH3N(CH3)CH2C(CH3)O* → CH3N(CH3)CH2C(CH3)O(g)", "times": "2", "rev-vdW-DF2": [3.17, 3.17, -12.5, -6.8, -2.8], "r²SCAN+rVV10": [3.34, 3.34, -14.4, -8.3, -4.1], "optB88-vdW": [3.31, 3.31, -14.0, -8.0, -3.8], "RPBE": [1.73, 1.73, 2.8, 5.8, 7.9], "log10_prefactor": 21.1}, {"step": "2 H* → H2*", "rev-vdW-DF2": [0.8, 1.05, 2.4, 4.2, 5.6], "r²SCAN+rVV10": [0.92, 1.19, 0.9, 3.0, 4.5], "optB88-vdW": [0.87, 1.13, 1.5, 3.5, 5.0], "RPBE": [0.73, 1.05, 2.3, 4.2, 5.6], "log10_prefactor": 13.4}, {"step": "H2* → H2(g)", "values": "as above"}, {"step": "Ni* → Ni(s)", "values": "as above"}]}, "by_thermodynamics": {"about": "Each reactant's most favourable overall reaction by itself or with the film, whatever its rate, among the calculated solids and this network's gases, by rev-vdW-DF2's free energy at 300 °C.", "Ni(dmap)2": {"reaction": "13/3 Ni2Al3(s) + Ni(dmap)2(g) → 2/3 Al2O3(s) + 29/3 NiAl(s) + 2 AlN(s) + 4 C(s) + 6 CH4(g)", "electronic energy, and free energy at 200, 300 and 400 °C with each gas at 1 bar, in eV": {"rev-vdW-DF2": [-15.43, -19.27, -19.95, -20.61], "r²SCAN+rVV10": [-16.45, -20.3, -20.97, -21.64], "optB88-vdW": [-15.83, -19.67, -20.35, -21.01], "RPBE": [-14.55, -18.4, -19.07, -19.74]}, "agreement": "The functionals agree on the sign at 300 °C, where they differ by up to 1.90 eV, or 9% of its mean size."}, "Al(CH3)2Cl": {"reaction": "Al(CH3)2Cl(g) → 1/6 Al4C3(s) + 1/3 AlCl3(s) + 3/2 CH4(g)", "electronic energy, and free energy at 200, 300 and 400 °C with each gas at 1 bar, in eV": {"rev-vdW-DF2": [-1.28, -1.12, -1.09, -1.06], "r²SCAN+rVV10": [-1.42, -1.27, -1.24, -1.2], "optB88-vdW": [-1.3, -1.15, -1.12, -1.08], "RPBE": [-0.7, -0.54, -0.51, -0.48]}, "agreement": "The functionals agree on the sign at 300 °C, where they differ by up to 0.73 eV, or 74% of its mean size."}, "H2": "none"}, "decomposition_in_the_gas": {"method": "Single points in Gaussian bases in our DFT code, on PBE0-D3(BJ) structures, for the single steps that a search with the learned potential OrbMol-v2 found likeliest. Saddles have transition-state theory's rates, and bonds that break without one a ceiling, from rejoining at every collision. The rates are for 10 Pa of the vapour in 100 Pa of N2, and are forward ones alone, so less is lost where the products rejoin. Surfaces, chains and routes of several steps aren't counted, and can be far faster. Against 5 measured rates of silanes' and aluminium alkyls' eliminations at high pressure, the rates were off by a mean factor of 18.1 in ωB97M-V, 19.8 in PBE0-D3(BJ) and 86.0 in r²SCAN-D4. As free-energy barriers, in ωB97M-V, 8 differences between them of over 0.2 eV (0.68 on average) were 29% off, and 100% had the right sign. So ωB97M-V missed our pass mark (tenfold, with differences under 50% off and 85% right in sign). No transition metal's rate was checked, nor the slowing at low pressure. These rates aren't in the simulation.", "Ni(dmap)2": {"fastest_at_400_°C": "Ni(dmap)2 → NiH(dmap) + CH3N(CH3)CH2C(CH3)O", "doubts": ["Some of these results are doubtful; see the notes after them."], "log10 of the calculated channels' forward rate per second at 200, 300 and 400 °C": {"ωB97M-V": [-4.7, -1.4, 0.9], "PBE0-D3(BJ)": [-3.3, -0.3, 1.9], "r²SCAN-D4": [-3.3, 0.2, 2.5], "ωB97M(2)": [-8.7, -3.2, 0.1], "CCSD(T)": [-6.8, -1.6, 0.8]}, "notes_on_the_results": {"doubts": ["The total lacks Ni(dmap)2 → Ni(dmap)(CH3) + CH3N(CH3)CH2CHO, which has no rate but may be faster.", "The fastest channel, Ni(dmap)2 → NiH(dmap) + CH3N(CH3)CH2C(CH3)O, needs a change of spin, so its real rate may be lower by many powers of ten.", "ωB97M-V's energy of Ni(dmap)2 → NiH(dmap) + CH3N(CH3)CH2C(CH3)O is 44 kJ/mol below CCSD(T)'s 293 (both electronic), so the main value is unsure.", "The energy of Ni(dmap)2 → NiH(dmap) + CH3N(CH3)CH2C(CH3)O by ωB97M(2) lies 49 kJ/mol outside the other functionals' 243 to 262 (all electronic). Either side may be wrong."]}}, "Al(CH3)2Cl": {"fastest_at_400_°C": "Al(CH3)2Cl → Al(CH3)Cl + CH3", "doubts": ["Some of these results are doubtful; see the notes after them."], "log10 of a ceiling on the calculated channels' forward rate per second at 200, 300 and 400 °C": {"ωB97M-V": [-21.8, -14.8, -9.9], "PBE0-D3(BJ)": [-19.4, -12.7, -8.2], "r²SCAN-D4": [-18.0, -11.5, -7.2], "ωB97M(2)": [-21.3, -14.4, -9.6], "CCSD(T)": [-20.6, -13.8, -9.1]}, "notes_on_the_results": {"doubts": ["The splitting of Al2(CH3)4Cl2 isn't counted as decomposition. In ωB97M-V, 0.942% of the formula units in 10 Pa are single Al(CH3)2Cl at 100 °C, and 100% at 400 °C. The total lacks their reactions with each other, and the oligomers' own channels."]}}, "H2": {"fastest_at_400_°C": "H2 → 2 H", "log10 of a ceiling on the calculated channels' forward rate per second at 200, 300 and 400 °C": {"ωB97M-V": [-39.8, -31.6, -25.8], "PBE0-D3(BJ)": [-38.0, -30.1, -24.5], "r²SCAN-D4": [-39.4, -31.3, -25.6], "ωB97M(2)": [-39.8, -31.6, -25.8], "CCSD(T)": [-40.2, -31.9, -26.1]}}}}, "simulated_growth": {"about": "Simulated every 25 °C. Growth is the metal's atoms a nm² in the last cycle, and counts from 0.15. It's unlimited, as in chemical vapour deposition, if it's over 30 or if a dose of the precursor by itself still deposits over a quarter as much after 200 to 1,900 s of it, on the shared steps, which lack any traps or routes that this cycle's add. That deposit may then still be changing, by tenfold or more. What one reactant deposits otherwise is named at about that share, and etching is a net loss of the metal. Such rates assume an endless supply of gas. Self-limited growth needn't be saturated, since the cycle may clear the residues that stop a reactant by itself. A window is where growth is self-limited, the metal's share of the deposit is within 9 at.% of the film's, the precursor doesn't go on depositing with its residues, and no foreign solid is named. One is named only if it's favoured at the end of every dose (in unlimited growth, of the precursor's), among the elements and the incomplete set of compounds, nearly all binary, that were calculated. The face also has to hold over one atom a nm² of each of its foreign elements, even if only in whole ligands, so a solid may be favoured within a window too. Of several, the one that gains most for each of its atoms is named, though another may be more stable. Wherever growth passed those tests as self-limited, up to five cycles were also run with the precursor's dose 100 times as long, and likewise with that of any co-reactant with Al or Zn. The precursor's part of a deposit is its metal, and that co-reactant's is all the rest. Unless that part was then under 4.5 atoms a nm², or under 7.5 times the usual growth, whole runs followed with the dose 10 and 100 times as long, and one that swings gives its mean. A rise from one length to the next is steep if each usual dose's length adds over 0.15 atoms a nm², and over a quarter of the usual growth. Growth doesn't count as self-limited where that part passes 45 atoms a nm² (80 for the precursor on a metal, with a co-reactant of Si or B, or with one of Al or Zn where the precursor alone deposits under 0.15) with or after a steep rise, even if it then levels off. Where the hundredfold dose gave under 45, but over 13.5 and over 22.5 times the usual growth, a dose 1,000 times as long was run too, which counts only if its own rise is steep. All those runs start from the clean face, which a longer dose can poison sooner, so a rise can be missed. The amounts are given up to 400 °C, and not for the further runs. All four functionals put every checked deposition from a halide, a carbonyl or RuO4 too far uphill, by about half of its enthalpy's mean size, so a lack of growth, or etching, may be false even where they agree.", "doubt": "Any metal from the precursor by itself grows at this compound face's rates, though it would soon cover the face, so such growth may be false. As the precursor lands, a ligand already lets go of much of its hold on the metal, so its binding includes that, and its first barriers aren't those of the whole molecule. Whether a search finds such a form is partly chance, and can make similar precursors' binding differ by over 2 eV. The precursor's carbon has no sink in the model's main runs, so any that stays shuts the face, and limits the growth by assumption. A lack of deposition by the precursor alone, or a window's upper end, is therefore no sign that it's stable. In the other limit, if its carbon can also become graphite with no barrier, which may be too easy, the precursor alone first goes on depositing at 225 °C in rev-vdW-DF2. Only bare C atoms and chains become graphite, so any other fragments can jam the face, and delay that by over 100 K. In rev-vdW-DF2 at 225 to 325 and 400 °C a dose converts or removes nearly all of the main solid in the one layer within reach, so with a deeper reach it might go on. Near or below the simulated amounts of O*, DFT's layers rebuild the face or react, so their saturation is unsure, and a real face may go on reacting.", "rev-vdW-DF2": {"outcomes": {"50 °C": "no growth of Ni2Al3, with solid Al2O3 favoured", "75 to 175 °C": "no growth of Ni2Al3, with solid C favoured", "200 °C": "self-limited growth, off the film's composition, with solid C favoured", "225 to 250 °C": "self-limited growth, off the film's composition, with solid C favoured; a dose converts or removes nearly all of the main solid within reach, so the amounts may depend on that assumed depth", "275 to 300 °C": "self-limited growth, with solid C favoured; a dose converts or removes nearly all of the main solid within reach, so the amounts may depend on that assumed depth", "325 °C": "growth, with solid C favoured; a dose converts or removes nearly all of the main solid within reach, so the amounts may depend on that assumed depth; the co-reactant by itself, from the clean face, goes on depositing its own metal", "350 °C": "growth, with solid C favoured; the co-reactant by itself, from the clean face, goes on depositing its own metal", "375 °C": "growth, off the film's composition, with solid C favoured; the co-reactant by itself, from the clean face, goes on depositing its own metal", "400 to 425 °C": "the cycles deposit an excess of the co-reactant's metal, off the film's composition, with solid C favoured; a dose converts or removes nearly all of the main solid within reach, so the amounts may depend on that assumed depth; the co-reactant by itself, from the clean face, goes on depositing its own metal", "450 to 550 °C": "the cycles deposit an excess of the co-reactant's metal, off the film's composition, with solid Al2O3 favoured; a dose converts or removes nearly all of the main solid within reach, so the amounts may depend on that assumed depth; the co-reactant by itself, from the clean face, goes on depositing its own metal", "575 to 650 °C": "unlimited growth, off the film's composition, with solid C favoured; a dose converts or removes nearly all of the main solid within reach, so the amounts may depend on that assumed depth; the co-reactant by itself, from the clean face, goes on depositing its own metal"}, "°C": [100, 150, 200, 250, 300, 350, 400], "Ni in a cycle": [0, 0.013, 0.24, 2.6, 3.9, 2.7, 3.7], "Al in a cycle": [0, 0.0085, 2.6, 4.5, 4.5, 37], "Ni from the precursor alone, with no sink for its carbon": [0, 0.018, 0.011, 0.32, 0.053, 0.023, 0.068], "the same if its residues can form solids": [0, 0.018, 0.011, 0.3, 0.038, 0.023, 0.1], "Ni from the precursor alone, if its residues can form solids, and its carbon graphite, with no barrier": [0, 0.018, 0.023, 1.5, 0.17, 0.023, 0.1], "atoms from Al(CH3)2Cl alone, in one dose after a long exposure of the clean face": [0, 0, 0, 0, 0.82, 7.5, 45], "atoms a nm² in a cycle with longer doses of Ni(dmap)2": {"200 °C": {"times as long": [1, 10, 100], "Ni": [0.24, 0.49, 0.63], "Al": [0.3, 0.3]}, "300 °C, where a longer dose's amounts are still changing": {"times as long": [1, 10, 100], "Ni": [3.9, 11, 23], "Al": [4.5, 12, 24]}}, "still_changing_in_the_last_cycle": "125, 175 and 325 to 425 °C", "C left in broken ligands by its first dose": [0, 0, 3.8, 10, 10, 8.0, 1.5], "at_175_°C_where_the_cycles_give_no_growth": {"left_on_each_nm2": {"CH2*": 8.9, "NiCl2*": 3.5, "Ni*": 0.58, "CH*": 0.29}, "most_limiting_step": "CH3* → CH3(g), in the dose and purge of Al(CH3)2Cl. Its barrier on the bare face is 2.63 eV. Made ten times faster both ways, it raises the growth a few cycles later from 0.035 to 0.12, the most of 5 tried that pile up no residue. Over the last 20 of 200 more cycles the mean growth is 0.061 with that haste, and 0.011 without."}}, "r²SCAN+rVV10": {"outcomes": {"50 to 100 °C": "no growth of Ni2Al3, with solid Al2O3 favoured", "125 to 175 °C": "no growth of Ni2Al3, with solid C favoured", "200 °C": "self-limited growth, off the film's composition, with solid C favoured", "225 °C": "self-limited growth, off the film's composition, with solid C favoured; a dose converts or removes nearly all of the main solid within reach, so the amounts may depend on that assumed depth", "250 °C": "self-limited growth, with solid C favoured; a dose converts or removes nearly all of the main solid within reach, so the amounts may depend on that assumed depth", "275 °C": "growth, with solid C favoured; a dose converts or removes nearly all of the main solid within reach, so the amounts may depend on that assumed depth; the deposit rises steeply with a longer dose of Al(CH3)2Cl, to several layers", "300 to 325 °C": "growth, with solid C favoured; a dose converts or removes nearly all of the main solid within reach, so the amounts may depend on that assumed depth; the co-reactant by itself, from the clean face, goes on depositing its own metal", "350 °C": "growth, off the film's composition, with solid C favoured; the co-reactant by itself, from the clean face, goes on depositing its own metal", "375 °C": "the cycles deposit an excess of the co-reactant's metal, off the film's composition, with solid C favoured; the co-reactant by itself, from the clean face, goes on depositing its own metal", "400 to 625 °C": "the cycles deposit an excess of the co-reactant's metal, off the film's composition, with solid Al2O3 favoured; the co-reactant by itself, from the clean face, goes on depositing its own metal", "650 °C": "the cycles deposit an excess of the co-reactant's metal, off the film's composition, with solid Al2O3 favoured; a dose converts or removes nearly all of the main solid within reach, so the amounts may depend on that assumed depth; the co-reactant by itself, from the clean face, goes on depositing its own metal"}, "°C": [100, 150, 200, 250, 300, 350, 400], "Ni in a cycle": [0, 0.085, 0.47, 2.5, 3.3, 4.2, 1.9], "Al in a cycle": [0, 0, 0.2, 3.2, 5.2, 16, 330], "Ni from the precursor alone, with no sink for its carbon": [-0.012, 0.017, 0.028, 0.086, 0.0091, 0.0094, 0.017], "Ni from the precursor alone, if its residues can form solids, and its carbon graphite, with no barrier": [-0.012, 0.017, 0.028, 0.17, 0.014, 0.0094, 0.02], "atoms from Al(CH3)2Cl alone, in one dose after a long exposure of the clean face": [0, 0, 0, 0.058, 1.7, 94, 470], "atoms a nm² in a cycle with longer doses of Ni(dmap)2": {"200 °C, where a longer dose's amounts are still changing": {"times as long": [1, 10, 100], "Ni": [0.47, 0.73, 5.2], "Al": [0.2, 0.28, 0.26]}, "225 °C, where a longer dose's amounts are still changing": {"times as long": [1, 10, 100], "Ni": [1.9, 2.2, 1.9], "Al": [2.0, 2.3, 2.1]}, "250 °C": {"times as long": [1, 10, 100], "Ni": [2.5, 2.5, 2.5], "Al": [3.2, 3.3, 3.4]}}, "atoms a nm² in a cycle with longer doses of Al(CH3)2Cl": {"275 °C": {"times as long": [1, 10, 100], "Ni": [2.5, 3.0, 2.8], "Al": [3.8, 5.3, 64]}}, "still_changing_in_the_last_cycle": "150, 225, 350 to 375 and 425 to 450 °C", "earlier_cycles_that_did_grow_where_the_last_doesn't,_if_ten_or_more": {"175 °C": 18}, "C left in broken ligands by its first dose": [0, 0, 3.6, 10, 9.4, 5.2, 0.21], "at_175_°C_where_the_cycles_give_no_growth": {"left_on_each_nm2": {"NiCl2*": 3.6, "CH*": 3.5, "CH2*": 1.4, "H*": 0.48}, "most_limiting_step": "CH3* → CH3(g), in the dose and purge of Al(CH3)2Cl. Its barrier on the bare face is 2.53 eV. Made ten times faster both ways, it raises the growth a few cycles later from 0.066 to 0.25, the most of 16 tried that pile up no residue. Over the last 20 of 200 more cycles the mean growth is 0.3 with that haste, and 0.066 without."}}, "optB88-vdW": {"outcomes": {"50 to 75 °C": "no growth of Ni2Al3, with solid Al2O3 favoured", "100 to 175 °C": "no growth of Ni2Al3, with solid C favoured", "200 °C": "self-limited growth, off the film's composition, with solid C favoured", "225 to 250 °C": "self-limited growth, off the film's composition, with solid C favoured; a dose converts or removes nearly all of the main solid within reach, so the amounts may depend on that assumed depth", "275 to 325 °C": "self-limited growth, with solid C favoured; a dose converts or removes nearly all of the main solid within reach, so the amounts may depend on that assumed depth", "350 °C": "growth, with solid C favoured; a dose converts or removes nearly all of the main solid within reach, so the amounts may depend on that assumed depth; the co-reactant by itself, from the clean face, goes on depositing its own metal", "375 to 400 °C": "growth, off the film's composition, with solid C favoured; a dose converts or removes nearly all of the main solid within reach, so the amounts may depend on that assumed depth; the co-reactant by itself, from the clean face, goes on depositing its own metal", "425 °C": "the cycles deposit an excess of the co-reactant's metal, off the film's composition, with solid C favoured; a dose converts or removes nearly all of the main solid within reach, so the amounts may depend on that assumed depth; the co-reactant by itself, from the clean face, goes on depositing its own metal", "450 to 475 °C": "unlimited growth, off the film's composition, with solid C favoured; a dose converts or removes nearly all of the main solid within reach, so the amounts may depend on that assumed depth; the co-reactant by itself, from the clean face, goes on depositing its own metal", "500 to 575 °C": "the cycles deposit an excess of the co-reactant's metal, off the film's composition, with solid Al2O3 favoured; a dose converts or removes nearly all of the main solid within reach, so the amounts may depend on that assumed depth; the co-reactant by itself, from the clean face, goes on depositing its own metal", "600 to 650 °C": "unlimited growth, off the film's composition, with solid C favoured; a dose converts or removes nearly all of the main solid within reach, so the amounts may depend on that assumed depth; the co-reactant by itself, from the clean face, goes on depositing its own metal"}, "°C": [100, 150, 200, 250, 300, 350, 400], "Ni in a cycle": [0, 0, 0.18, 3.0, 7.4, 6.6, 6.9], "Al in a cycle": [0, 0, 0.17, 3.0, 8.6, 10, 33], "Ni from the precursor alone, with no sink for its carbon": [0, 0.061, 0.0075, 0.12, 0.025, 0.024, 0.13], "the same if its residues can form solids": [0, 0.061, 0.0075, 0.11, 0.029, 0.024, 0.19], "Ni from the precursor alone, if its residues can form solids, and its carbon graphite, with no barrier": [0, 0.061, 0.023, 0.79, 0.03, 0.024, 0.19], "atoms from Al(CH3)2Cl alone, in one dose after a long exposure of the clean face": [0, 0, 0, 0, 0.51, 5.5, 35], "atoms a nm² in a cycle with longer doses of Ni(dmap)2": {"200 °C": {"times as long": [1, 10, 100], "Ni": [0.18, 0.29, 0.43], "Al": [0.17, 0.19, 0.25]}, "225 °C": {"times as long": [1, 10, 100], "Ni": [1.2, 1.5, 3.3], "Al": [1.0, 1.2, 1.4]}}, "atoms a nm² in a cycle with longer doses of Al(CH3)2Cl": {"325 °C": {"times as long": [1, 10, 100], "Ni": [10, 7.1, 7.8], "Al": [13, 11, 110]}}, "still_changing_in_the_last_cycle": "200, 350, 400 to 450 and 575 °C", "earlier_cycles_that_did_grow_where_the_last_doesn't,_if_ten_or_more": {"150 °C": 12}, "C left in broken ligands by its first dose": [0, 0, 6.9, 11, 9.9, 5.0, 0.76], "at_175_°C_where_the_cycles_give_no_growth": {"left_on_each_nm2": {"CH2*": 8.6, "Ni*": 4.2, "NiCl2*": 3.5, "CH*": 0.53}, "most_limiting_step": "CH3* → CH3(g), in the dose and purge of Al(CH3)2Cl. Its barrier on the bare face is 2.64 eV. Made ten times faster both ways, it raises the growth a few cycles later from 0.037 to 0.18, the most of 14 tried that pile up no residue. Over the last 20 of 200 more cycles the mean growth is 0.12 with that haste, and 0.025 without."}}, "RPBE": {"outcomes": {"50 to 100 °C": "no growth of Ni2Al3", "125 to 175 °C": "no growth of Ni2Al3, with solid C favoured", "200 °C": "unlimited growth, off the film's composition, with solid C favoured", "225 °C": "no growth of Ni2Al3, with solid C favoured", "250 to 275 °C": "no growth of Ni2Al3, with solid C favoured; the co-reactant by itself, from the clean face, goes on depositing its own metal", "300 to 375 °C": "the cycles deposit an excess of the co-reactant's metal, with solid C favoured; the co-reactant by itself, from the clean face, goes on depositing its own metal", "400 to 550 °C": "unlimited growth, off the film's composition, with solid C favoured; the co-reactant by itself, from the clean face, goes on depositing its own metal", "575 to 625 °C": "unlimited growth, off the film's composition; the co-reactant by itself, from the clean face, goes on depositing its own metal", "650 °C": "unlimited growth, off the film's composition"}, "°C": [100, 150, 200, 250, 300, 350, 400], "Ni in a cycle": [0, 0.0079, 0.17, 0, 0, 0, 1.4], "Al in a cycle": [0, 0.0064, 0.17, 0, 3.1, 21, 79], "Ni from the precursor alone, with no sink for its carbon": [0, 0, 0.21, 1.9, 16, 160, 1100], "Ni from the precursor alone, if its residues can form solids, and its carbon graphite, with no barrier": [0, 0, 0.21, 2.0, 17, 170, 1200], "atoms from Al(CH3)2Cl alone, in one dose after a long exposure of the clean face": [0, 0, 0, 0.27, 2.2, 47, 230], "still_changing_in_the_last_cycle": "175 and 425 to 450 °C", "C left in broken ligands by its first dose": [0, 0, 0.014, 0.62, 0.056, 0.012, 0.0064], "at_175_°C_where_the_cycles_give_no_growth": {"left_on_each_nm2": {"CH2*": 4.9, "Cl*": 3.1, "CH*": 1.9, "NiCl*": 0.22}}}, "rev-vdW-DF2, if every adsorbate crowds every other": {"50 to 175 °C": "no growth of Ni2Al3, with solid Al2O3 favoured", "200 to 300 °C": "no growth of Ni2Al3, with solid C favoured", "325 °C": "self-limited growth, off the film's composition, with solid C favoured", "350 to 375 °C": "self-limited growth, off the film's composition", "400 to 650 °C": "no growth of Ni2Al3, with solid Al2O3 favoured"}, "rev-vdW-DF2, if a metal atom can join or leave the film with one halogen, as at a kink": {"50 °C": "no growth of Ni2Al3, with solid Al2O3 favoured", "75 to 175 °C": "no growth of Ni2Al3, with solid C favoured", "200 °C": "self-limited growth, off the film's composition, with solid C favoured", "225 to 250 °C": "self-limited growth, off the film's composition, with solid C favoured; a dose converts or removes nearly all of the main solid within reach, so the amounts may depend on that assumed depth", "275 to 300 °C": "self-limited growth, with solid C favoured; a dose converts or removes nearly all of the main solid within reach, so the amounts may depend on that assumed depth", "325 °C": "growth, with solid C favoured; a dose converts or removes nearly all of the main solid within reach, so the amounts may depend on that assumed depth; the co-reactant by itself, from the clean face, goes on depositing its own metal", "350 °C": "growth, with solid C favoured; the co-reactant by itself, from the clean face, goes on depositing its own metal", "375 °C": "growth, off the film's composition, with solid C favoured; the co-reactant by itself, from the clean face, goes on depositing its own metal", "400 to 425 °C": "the cycles deposit an excess of the co-reactant's metal, off the film's composition, with solid C favoured; a dose converts or removes nearly all of the main solid within reach, so the amounts may depend on that assumed depth; the co-reactant by itself, from the clean face, goes on depositing its own metal", "450 to 550 °C": "the cycles deposit an excess of the co-reactant's metal, off the film's composition, with solid Al2O3 favoured; a dose converts or removes nearly all of the main solid within reach, so the amounts may depend on that assumed depth; the co-reactant by itself, from the clean face, goes on depositing its own metal", "575 to 650 °C": "unlimited growth, off the film's composition, with solid C favoured; a dose converts or removes nearly all of the main solid within reach, so the amounts may depend on that assumed depth; the co-reactant by itself, from the clean face, goes on depositing its own metal"}}, "one_simulated_cycle": {"about": "Cycle 100 of rev-vdW-DF2's simulation at 250 °C, on each nm². Only the largest amounts are given.", "doses": [{"dose": "Ni(dmap)2", "gases_given_off_less_taken_up": {"Ni(dmap)2(g)": -2.6, "Al(dmap)Cl2(g)": 2.3, "H2(g)": 0.72, "CH3N(CH3)CH2C(CH3)O(g)": 0.58}, "left_after_its_purge": {"Ni*": 6.0, "CH2*": 4.5, "CH*": 2.6, "O*": 2.3, "Al(dmap)*": 2.0, "Al(dmap)Cl*": 0.32}, "change_in_solids": {"NiAl(s)": -7.4, "Ni5Al3(s)": 0.82, "Ni3Al(s)": 0.37}}, {"dose": "Al(CH3)2Cl", "gases_given_off_less_taken_up": {"Al(CH3)2Cl(g)": -410, "Al(CH3)Cl2(g)": 220, "Al(CH3)3(g)": 220, "[Al(CH3)2Cl]2(g)": -21, "CH3(g)": 12, "Al(dmap)(CH3)2(g)": 1.3, "Al(dmap)Cl2(g)": 1.0}, "left_after_its_purge": {"CH*": 3.6, "CH2*": 3.5, "Cl*": 2.6, "O*": 2.3, "NiCl2*": 1.3, "NiCl*": 0.079}, "change_in_solids": {"NiAl(s)": 10, "Ni5Al3(s)": -0.82, "Ni3Al(s)": -0.37}}, {"dose": "H2", "gases_given_off_less_taken_up": {"H2(g)": -0.97, "Al(CH3)2Cl(g)": 0.017}, "left_after_its_purge": {"CH2*": 5.4, "Cl*": 2.6, "O*": 2.3, "CH*": 1.8, "NiCl2*": 1.2, "NiCl*": 0.097}, "change_in_solids": {}}]}, "simulated_window_up_to_400_°C": {"rev-vdW-DF2": "none", "r²SCAN+rVV10": "none", "optB88-vdW": "none", "RPBE": "none", "agreement": "No functional has one.", "rev-vdW-DF2, if every adsorbate crowds every other": "none", "rev-vdW-DF2, if a metal atom can join or leave the film with one halogen, as at a kink": "none", "self-limited growth, without the window's other conditions": {"rev-vdW-DF2": "200 to 300 °C", "r²SCAN+rVV10": "200 to 250 °C", "optB88-vdW": "200 to 325 °C", "RPBE": "none"}}}